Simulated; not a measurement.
{"molecule": "TeCl(OMe)", "what": "The cross section and rate for the ionisation of chloro(methoxo)tellurium by electrons, with its polarisability, in the gas", "formula": "CH3ClOTe", "ligands": {"OMe": "methoxo"}, "about": "Each species is calculated as one molecule in vacuum, in its lowest form found. Molecules are chosen to fill series, and some have never been made.", "series": ["The ions of MCl(OMe), in the gas", "The ions of Te(OMe)X, in the gas", "The ions of TeClX, in the gas", "The ions of TeCl₂₋ₙ(OMe)ₙ, in the gas"], "method": {"structure": "The lowest form found of the neutral, a singlet, from starts that the learned potential OrbMol-v2 proposed. It was relaxed in ωB97X-D3(BJ), in PySCF.", "cross_section": "The binary-encounter-Bethe (BEB) model of Kim and Rudd (Phys. Rev. A 50, 3954), a formula with no fitted constant, on the binding and kinetic energies of Hartree–Fock orbitals from PySCF 2.15.1. Those are in def2-TZVP. The level with the largest share (93%) of the orbital that ωB97X-D3(BJ)'s ion lacks is moved to ωB97M-V's vertical ionisation energy, as is any that lies above that, and the others keep Hartree–Fock's energies, which are often too deep. The rates depend strongly on those levels, so they're rougher than the peak. It's the total over all the ions that a collision gives, but leaves out excitation followed by autoionisation. Orbitals of like energies are listed together. Atoms beyond Ne have that basis uncontracted, and SBKJC core potentials, after Huo and Kim (Chem. Phys. Lett. 319, 576). Ionisation from those cores is left out.", "on_G₀W₀'s_levels": "The same sum, on ωB97X-D3(BJ)'s orbitals in that basis, with their binding energies from PySCF's G₀W₀ (density-fitted, by analytic continuation), and with no level moved. Each estimates a band of the photoelectron spectrum, without spin–orbit coupling, though beyond about 20 eV a real band often breaks up into satellites. Levels that DFT puts deeper than 40 eV only keep DFT's energies, and are marked so. A level's make-up is Löwdin's, in the free atoms' orbitals.", "dipole_and_polarisability": "ωB97M-V without its VV10 term, in PySCF, with all electrons in x2c-TZVPPall and diffuse functions. The polarisability is the electronic part alone, from the dipole in small static fields."}, "checks_against_measurements": ["On 13 measured peak cross sections of main-group molecules (etchants, CO2 and halides of Si, Ga, Ge and Sn), BEB on Hartree–Fock's levels is off by a mean of 1.54 Å² (20.6%), and it misses the limits that were set beforehand (20% in values, 50% in their differences, and 85% of those with the right sign). Its mean signed error is -9.8%, and its largest is 3.71 Å². Its differences between related molecules are 38% off, and 10 of the 11 that are clearly not zero have the right sign. On those 13, BEB on G₀W₀'s levels is off by 22.7%, and misses the limits too. On 7 more (alcohols, oxides of nitrogen and C2H2), which are too few to judge, the two are off by 12.5% and 20.6%, or 16.1% and 19.5% with a rough value for SiMe4.", "The rates, and the cross sections away from the peak, aren't checked.", "On 240 measured photoelectron bands up to 20 eV, of 50 small closed-shell molecules with no metal (matched in order), G₀W₀ is off by a mean of 0.24 eV (1.6%) and at most 1.0 eV, which passes the limit of 3% that was set beforehand. On 58 measured first bands of closed shells, many with heavy atoms, G₀W₀ is off by a mean of 0.15 eV (1.3%) and at most 0.5 eV, which passes the limit of 3% that was set beforehand. Radicals' aren't checked.", "On 16 measured polarisabilities (of hydrides, halides, three metallocenes and OsO4), ωB97M-V is off by a mean of 0.31 Å³ (3.6%), which passes the limit of 6% that was set beforehand, as do its trends. It had no case like this one, so this counts as unchecked."], "vertical_ionisation_energy_eV": {"ωB97M-V": 8.58, "PBE0-D3(BJ)": 8.47, "r²SCAN-D4": 8.35, "B2GP-PLYP-D3(BJ)": 8.48, "CCSD(T)": 8.55}, "Hartree–Fock_orbitals_[binding_eV,kinetic_eV,electrons]": [[8.6, 17.1, 2, "moved to the ionisation energy"], [12.2, 34.5, 2], [12.5, 40.3, 2], [13.2, 22.3, 2], [13.4, 33.9, 2], [13.9, 30.4, 2], [16.7, 43.8, 2], [17.2, 31.9, 2], [17.4, 35.3, 2], [21.7, 23.8, 2], [25.5, 38.9, 2], [29.7, 14.1, 2], [36.9, 67.9, 2], [307.0, 436.0, 2], [560.0, 794.5, 2]], "BEB_cross_section_Å²": {"10 eV": 0.39, "12 eV": 0.917, "15 eV": 2.25, "20 eV": 4.84, "30 eV": 8.48, "50 eV": 11.4, "70 eV": 11.9, "100 eV": 11.4, "200 eV": 8.9, "500 eV": 5.15, "1000 eV": 3.1}, "its_peak": {"eV": 70, "Å²": 11.9}, "BEB_rate_coefficient_for_Maxwellian_electrons_m³_per_s": {"kT = 2 eV": {"value": 5e-16, "with_the_methods'_highest_and_lowest_ionisation_energies": [5e-16, 5.8e-16]}, "kT = 3 eV": {"value": 3.3e-15, "with_the_methods'_highest_and_lowest_ionisation_energies": [3.3e-15, 3.6e-15]}, "kT = 5 eV": {"value": 1.9e-14, "with_the_methods'_highest_and_lowest_ionisation_energies": [1.9e-14, 2e-14]}, "kT = 10 eV": {"value": 8.8e-14, "with_the_methods'_highest_and_lowest_ionisation_energies": [8.8e-14, 9.1e-14]}}, "on_G₀W₀'s_levels": {"G₀W₀_levels_[binding_eV,kinetic_eV,electrons,make-up]": [[8.4, 18.8, 2, "81% Te 5p"], [11.1, 50.7, 2, "61% O 2p"], [11.5, 36.9, 2, "49% Cl 3p, 30% O 2p"], [12.2, 25.6, 2, "79% Cl 3p"], [12.5, 30.0, 2, "49% Cl 3p"], [13.1, 24.7, 2, "43% Cl 3p, 24% Te 5p"], [15.4, 44.9, 2, "46% O 2p, 25% C 2p"], [15.9, 32.0, 4, "40% C 2p, 24% O 2p"], [19.8, 26.2, 2, "47% Te 5s"], [22.7, 37.5, 2, "33% C 2s, 24% H 1s"], [25.2, 14.4, 2, "81% Cl 3s"], [31.2, 67.3, 2, "66% O 2s"], [281.0, 435.6, 2, "99% C 1s", "DFT's"], [523.6, 793.9, 2, "100% O 1s", "DFT's"]], "BEB_cross_section_Å²": {"10 eV": 0.425, "12 eV": 1.05, "15 eV": 2.77, "20 eV": 5.76, "30 eV": 9.82, "50 eV": 12.9, "70 eV": 13.3, "100 eV": 12.7, "200 eV": 9.84, "500 eV": 5.66, "1000 eV": 3.4}, "its_peak": {"eV": 68, "Å²": 13.3}, "BEB_rate_coefficient_for_Maxwellian_electrons_m³_per_s": {"kT = 2 eV": 6e-16, "kT = 3 eV": 3.9e-15, "kT = 5 eV": 2.2e-14, "kT = 10 eV": 1e-13}, "agreement": "Its first level, at 8.44 eV, is 1% below ωB97M-V's vertical ionisation energy without its spin–orbit shift. Its peak is 12% above that on Hartree–Fock's levels, and its rate at kT = 3 eV is 19% above theirs."}, "in_ωB97M-V": {"dipole_moment_D": 1.89, "mean_polarisability_Å³": 10.6}, "atoms_in_ωB97X-D3(BJ)_Å": "Te 0.000 0.000 0.000; Cl 1.551 -1.574 0.724; C 1.102 1.907 1.841; O -0.034 1.079 1.596; H 1.988 1.299 2.044; H 1.305 2.567 0.991; H 0.869 2.508 2.722", "run_times": ["ωB97X-D3(BJ) relaxations of a neutral species, with its vibrations, and its single points in four functionals and with spin–orbit coupling, and its ions at that structure, its Hartree–Fock orbitals and its dipole in small fields, in PySCF (7 atoms): 514 s on 4 vCPUs (AMD EPYC).", "ωB97X-D3(BJ) single points of a neutral and its cation, with the neutral's Hartree–Fock orbitals and G0W0 levels, in PySCF (7 atoms): 48 s on 4 vCPUs (Intel Xeon)."]}